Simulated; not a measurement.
{"formula": "Nb2O5", "space_group": "P1", "property": "point defect", "of": {"defect": "Mo on Nb's site", "site": ["Nb", "1a", 0.7101, 0.4674, 0.0036]}, "method": {"name": "r²SCAN supercell at one k-point, searched from several starting structures in PBEsol, relaxed in VASP, given its energies by single points in our DFT code, corrected for its size, and set against HSE06's band edges", "program": "VASP 6.6.1 for the supercells' structures, with our DFT code for their energies, our DFT code for the band edges and the permittivity, and pydefect 0.10.1 for the correction", "known_error": "Twenty donors' levels were 0.15 eV from measured ones on average, but the seven deeper than 0.1 eV were 0.4 off and the worst 1.4; formation energies were 0.5 eV off for Schottky and Frenkel pairs, nearly all in halides, and a like calculation of neutral oxygen vacancies was 0.8 eV off. All those tests but the oxygen vacancies' had VASP's energies for the supercells, and not our DFT code's. The cells weren't relaxed again in our DFT code, which would usually change the energies only slightly. A capture's relaxation and emission peak are more sensitive to that."}, "notes": ["Only the nearest neighbours are listed, so longer bonds may be left out. In such a compound of Nb, HSE06's gap may be too wide as well as too narrow, and the levels' depths err with it. The edges' error also passes into the formation energies of charged states, and of those with a shallow or localised carrier.", "The remaining notes are on the crystal's structure and ground state.", "The gap in r²SCAN is typically 20 to 30% too narrow, by our tests."], "caution": "Some of these results are doubtful; see the notes after them.", "values": {"host_band_gap_eV": 3.05, "stable_charges": [1, 0], "further_charges_may_be_stable": true, "transition_levels": [{"charges": "+1/0", "above_valence_band_eV": 2.59, "below_conduction_band_eV": 0.46, "kind": "electron localised at the defect"}], "formation_energy_with_fermi_level_at_valence_band_top_eV": {"+1": -2.3, "0": 0.29}, "formation_energy_with_fermi_level_in_mid_gap_eV": -0.78, "growth_for_these_energies": {"favours_the_defect": "most", "chemical_potentials_from_elements_at_0_K_eV": {"Mo": -1.07, "Nb": -3.52}, "in_equilibrium_with": ["solid MoO₂ from the Materials Project", "solid Nb₁₂MoO₃₃ (structure by analogy)"]}, "unpaired_electrons": {"+1": 0, "0": 1}, "capture_of_a_carrier": {"charge_before": 0, "captures": "hole", "zero_phonon_line_eV": 2.59, "relaxation_energy_eV": 0.74, "mean_phonon_energy_meV": 93, "huang_rhys_factor": null, "classical_barrier_to_nonradiative_capture_eV": 1.15, "emission_peak_if_radiative_eV": 1.85, "emission_width_at_300_K_eV": 0.64}}, "structure": {"cell": {"a": 3.809, "b": 14.487, "c": 15.202, "alpha": 104.89, "beta": 97.24, "gamma": 97.51}, "sites": [["Nb", "1a", 0, 0, 0], ["Nb", "1a", 0.008, 0.8072, 0.262], ["Nb", "1a", 0.0754, 0.6235, 0.5349], ["Nb", "1a", 0.1689, 0.0757, 0.2613], ["Nb", "1a", 0.2097, 0.8895, 0.5351], ["Nb", "1a", 0.3432, 0.1587, 0.5313], ["Nb", "1a", 0.423, 0.1159, 0.7341], ["Nb", "1a", 0.5553, 0.3851, 0.7303], ["Nb", "1a", 0.6019, 0.1988, 0.0042], ["Nb", "1a", 0.688, 0.651, 0.7304], ["Nb", "1a", 0.7101, 0.4674, 0.0036], ["Nb", "1a", 0.768, 0.2745, 0.2655], ["Nb", "1a", 0.8255, 0.9214, 0.733], ["Nb", "1a", 0.8357, 0.7285, -0.0005], ["Nb", "1a", 0.928, 0.5461, 0.266], ["Nb", "1a", 0.9405, 0.3532, 0.5325], ["O", "1a", 0.0117, 0.481, 0.5476], ["O", "1a", 0.0267, 0.3696, 0.6881], ["O", "1a", 0.0755, 0.1592, 0.9925], ["O", "1a", 0.0913, 0.0523, 0.1314], ["O", "1a", 0.1092, 0.9524, 0.2643], ["O", "1a", 0.1387, 0.871, 0.4155], ["O", "1a", 0.1511, 0.7612, 0.5462], ["O", "1a", 0.1703, 0.6519, 0.6942], ["O", "1a", 0.2131, 0.4517, 0.9858], ["O", "1a", 0.2555, 0.2392, 0.2746], ["O", "1a", 0.2619, 0.1178, 0.4089], ["O", "1a", 0.3082, 0.0476, 0.5731], ["O", "1a", 0.3274, 0.9517, 0.7067], ["O", "1a", 0.3563, 0.7397, 0.9881], ["O", "1a", 0.4061, 0.5345, 0.2771], ["O", "1a", 0.4386, 0.3228, 0.5587], ["O", "1a", 0.4579, 0.227, 0.6925], ["O", "1a", 0.5049, 0.1567, 0.8565], ["O", "1a", 0.5127, 0.0353, 0.9908], ["O", "1a", 0.5456, 0.8228, 0.2799], ["O", "1a", 0.5936, 0.6226, 0.571], ["O", "1a", 0.614, 0.5133, 0.7192], ["O", "1a", 0.6228, 0.4037, 0.85], ["O", "1a", 0.6622, 0.3221, 1.0011], ["O", "1a", 0.677, 0.2222, 0.134], ["O", "1a", 0.6936, 0.1153, 0.273], ["O", "1a", 0.7388, 0.905, 0.5773], ["O", "1a", 0.7534, 0.7935, 0.7177], ["O", "1a", 0.7692, 0.695, 0.8523], ["O", "1a", 0.7851, 0.5934, 0.9846], ["O", "1a", 0.8139, 0.5069, 0.1333], ["O", "1a", 0.8325, 0.3995, 0.2702], ["O", "1a", 0.8555, 0.3051, 0.4093], ["O", "1a", 0.869, 0.1975, 0.5442], ["O", "1a", 0.8972, 0.0771, 0.7213], ["O", "1a", 0.9118, 0.9694, 0.8561], ["O", "1a", 0.9329, 0.8749, 0.9952], ["O", "1a", 0.9397, 0.7677, 0.1322], ["O", "1a", 0.9814, 0.6812, 0.2809], ["O", "1a", 0.9927, 0.5796, 0.4129]], "relaxed_in": "r²SCAN", "starting_structure": "a calculated one from the Materials Project"}, "ground_state": {"method": "r²SCAN", "program": "our DFT code", "energy_above_hull_meV_per_atom": 0, "magnetic_order": "none"}, "notes_on_the_results": {"notes": ["Charges from +1 to −1 were calculated, in a supercell of 168 atoms whose images lie 11.4 Å apart. There, at one mean-value k-point, away from Γ, VASP relaxed twelve defect structures with PBEsol, and then, with r²SCAN, the best at each charge that the defect held. A relaxation stops, often at its first step in the second functional, once it is predicted to gain under 4 meV more in the first or 8 meV in the second, and that gain is counted. One that runs out of steps may have up to 50 meV left. The size correction (after Kumagai and Oba) uses a static permittivity of 25 to 42 by axis. Of three sites it is on the one that is lowest at a charge of +1, by 0.27 and 0.63 eV in PBEsol. Its other charges were started only there, and on another site its levels may differ. Of the 16 sites that Nb has, only three were calculated.", "Aligned by the mean electrostatic potential, HSE06's valence-band top lies 0.64 eV below r²SCAN's, and its conduction-band bottom 0.26 eV above r²SCAN's, whose gap is 2.15 eV with the supercell's settings. Unless it is said below, a deep level stays put while those edges move, so its depth changes by that edge's shift.", "The formation energies and levels are from single points in our DFT code with r²SCAN, at the same k-point, on the structures that VASP relaxed: the perfect cell's and the defect's at a charge of +1, and also as the trapped electron distorts it. The elements' energies are our DFT code's too, as the chemical potentials are. The structures, the spins, the orbitals that decide which states count and the relaxation that follows a capture are VASP's. So are r²SCAN's own gap and band edges above, and the energy by which the perfect crystal traps a carrier, which therefore compares only roughly with the energies here.", "At the level (+1/0) the electron is localised on a single Mo (one with 6 O neighbours). Its energy is taken from the orbital that it fills, in the distorted cell with that orbital empty, since r²SCAN would spread it out, and moves with the conduction-band bottom from r²SCAN to HSE06. It isn't known whether the defect can turn negative, since no starting structure put a second electron into the first one's distortion.", "At a charge of +1, it has 6 O at 1.77 to 2.24 Å, where Nb had 6 O at 1.85 to 2.24 Å. At a charge of 0 the defect has the localised electron. 56% of its orbital is on one Mo, with 15% in all on two Nb nearby. The Mo's 6 bonds to O, of 1.77 to 2.24 Å, change by between −0.07 and +0.10 Å.", "At a charge of 0 the defect can capture a hole from the valence-band top, which frees 2.59 eV. The atoms then move, by 2.6 amu^½ Å in mass-weighted distance, and give 0.74 eV to phonons, so the emission peaks at 1.85 eV. Of that relaxation, 0.25 eV is the correction for the cell's size, mostly for the ions' polarisation beyond it. The motion and its forces are only those within the cell. By the forces that set off that motion, the phonons' mean energy is 93 meV, and so the Huang–Rhys factor is 8.0. That makes the band 0.62 eV wide at half its height in the cold, and 0.64 eV at 300 K. The two states' parabolas cross 1.1 eV up, which is the classical barrier to capture without light. Any error in HSE06's gap passes into these energies. Stiff modes rule the phonons' mean energy, and far softer ones the atoms' motion, so that Huang–Rhys factor can't be trusted. This isn't the light of a transition within Mo's own d or f shells, which wasn't calculated. The hole is taken from its band's edge, though by this method it first traps itself in this crystal, by 0.73 eV, which would lower the zero-phonon line by as much. In our tests in GaN, this method's emission peaks were 0.15 to 0.9 eV too low.", "Where Mo has a partly filled d or f shell, its levels are less sure, since r²SCAN misplaces such a shell. At a charge of −1 the extra electrons spread widely from each of the search's usual starting structures that settled in PBEsol, whose conduction band lies too low. So four distorted starting structures were relaxed again at a k-point where that band lies 0.38 eV higher. None gave a settled structure with those electrons localised in the gap. A DX centre isn't ruled out.", "O₂ is taken as no richer than at 1000 K and 1 bar, and all else is at 0 K. With the Fermi level less than 2.30 eV above the valence-band top its energy is below zero, so it would form until it had pushed the Fermi level back.", "Another form of this crystal is 4 meV per atom lower, so this one may be unstable to a distortion that this supercell can't hold."]}, "run_times": {"this_property": ["Our DFT code, r²SCAN single point, 2 runs (56 atoms): 33 s (16 k-points) and 87 s (56 k-points) on 16 vCPUs (Intel Xeon).", "Our DFT code, HSE06 single point with band energies (56 atoms, 10 k-points, bands at 3 k-points): 11 min on 32 vCPUs (Intel Xeon).", "Our DFT code, r²SCAN single point with band energies (56 atoms, 24 k-points, bands at 4 k-points): 13 s on 16 vCPUs (AMD EPYC).", "Our DFT code, r²SCAN DFPT Γ-point phonons, permittivity and Born charges with their ground state (56 atoms, 24 k-points, further k-points of its own for the field's response): 20 min on 16 vCPUs (AMD EPYC).", "pydefect, finite-size charge corrections, 18 runs: 2 to 13 s each on 4 vCPUs, summing to 91 s.", "Our DFT code, r²SCAN single point, 3 runs (168 atoms, 1 k-point): from 2.0 min to 4.5 min (charged cell) on 4 vCPUs (Intel Xeon), summing to 11 min.", "Our DFT code, r²SCAN single point with band energies (56 atoms, 24 k-points, bands at 13 k-points): 4.7 min on 4 vCPUs (Intel Xeon).", "Its runs, timed or not, include those on the perfect crystal, and any on an element, but not those behind its hull of competing phases."]}}